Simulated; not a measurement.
{"step": "SiH4* + Cl* → SiH3* + HCl*", "covered_by": "Cl*, 14 in the cell, or 10.3 a nm²", "face": "C54-TiSi₂(111)", "about": "Part of a network of reactions for the thermal atomic layer deposition of TiSi2 on itself. The slab was cut from the crystal at rev-vdW-DF2's lattice (a = 4.805, b = 8.267, c = 8.541 Å), and is 6.9 Å thick, with its lowest 42% of atoms held and Si outermost. In rev-vdW-DF2 it had the lowest surface energy of 26 endings of 9 low-index faces that aren't polar, each in its smallest cell, at chemical potentials midway between those of the film's equilibria with its two neighbouring solids. In rev-vdW-DF2's tests of this slab with Cl, CO and an adatom, a finer k-mesh than the energies' moved an energy of adsorption by up to 0.01 eV (1.1%), a wider cell (where the site was the same) by 0.006 eV (0.5%), and more held layers by 0.04 eV (3.5%), where the percentages are of those energies' mean size. The film is taken to be this form of the crystal, though it may grow in another, or be amorphous.", "method": "Plane-wave PAW DFT in our DFT code. rev-vdW-DF2 made the structures and vibrations, from starts that learned potentials proposed, and r²SCAN+rVV10, optB88-vdW and RPBE are single points on those structures. optB88-vdW is close kin to rev-vdW-DF2, so their agreement shows little. RPBE has no dispersion, so it binds large fragments too weakly, to the slab and to each other. A star marks what is adsorbed. Energies are electronic, with no zero-point energy unless they say so. PET-MAD ran with D3 dispersion. The slab is Ti24Si48, with its lowest 30 atoms held, in a cell of 1.36 nm² by 22.5 Å, with a dipole correction. Its k-mesh is 2×2 shifted for structures and 3×3 for energies, which are extrapolated from a Gaussian smearing of 0.2 eV. Each energy had a search for lower electronic states. rev-vdW-DF2's also tested for a magnet, and the other methods have spin only where it found one. In a bond or a structure the slab's atoms are marked (s) and the layer's (l), and z is from the slab's highest atom under the layer alone. Atoms count as bonded within 1.22 times the sum of their covalent radii plus 0.1 Å, and hollows of different stacking aren't told apart. Wavenumbers are with the slab held still, so by the reduced mass the stretch of a bond to one of its atoms is too low, by up to about half where that atom is much the lighter. The layer is held still too, so the stretch of a heavy atom's bond to one of its light atoms can be several times too low. The layer's copies are spectators, and whatever the equation names is added to them. Every structure has that same count, which stay whole on the slab but are arranged anew, and its energy is taken against the layer alone, as its own search arranged it, which needn't be the lowest way. What is added can squeeze the spectators into the rest of a small cell, which can cost more than on a wide face at this coverage. Only a metal atom that is added, bare or in a complex, may bond to spectators, and not if one of its ligands is their like. Any other bond to one counts as another species, and so as another step. Whether such a layer would form, or last at a process's temperature, isn't tested here. Each reactant and product is at its lowest found, in a cell of its own with the whole layer. But SiH4* was sought by landing the free molecule, so a lower form may lie behind a barrier. A path may pass through such a form, and the values still count from the given one.", "the_layer_alone_in_rev-vdW-DF2": {"copies_by_their_bonds": {"Cl to 1 Si and 1 Ti": 6, "Cl to 1 Si": 6, "Cl to 1 Si and 2 Ti": 2}, "it_rebuilds_the_face": "It moves atoms of the slab by up to about 1.6 Å."}, "search": "The learned potential PET-MAD began 18 scans and 40 guesses with the bonds half made, tried tops in 144 further arrangements of the spectators, and refined the lowest. DFT tried 1 of its lowest paths, and a lower one may exist. Moves between sites, of the spectators too, are taken to be faster than the step.", "known_errors": ["Against 15 barriers of small molecules on Ru, Rh, Ir and NiAl, derived from measurements (three are those of functionals that match molecular beams, one of them RPBE), the mean absolute error was 0.41 eV (46% of the mean size) in rev-vdW-DF2, 0.50 (55%) in r²SCAN+rVV10, 0.35 (39%) in optB88-vdW and 0.16 (18%) in RPBE. On average rev-vdW-DF2 put the 7 from the gas 0.56 eV (77%) too low, the 5 splittings on the surface 0.29 eV (31%) too low and the 3 recombinations 0.28 eV (22%) too high. In rev-vdW-DF2, 29 differences between them of over 0.2 eV (0.87 on average) were 58% off, and 86% had the right sign. So rev-vdW-DF2 missed our pass mark (0.2 eV and 25%, with differences under 50% off and 85% right in sign). RPBE met it. Trends between faces are barely tested. No measured case had a halogen, a precursor or a large ligand, or was on Mo or a silicide.", "That check is of clean faces. Among spectators only two values were checked, water's binding among O on Ru and CO's barrier to burning among O on Rh (with 0.44 of a layer, against the measured 0.5), and the mean absolute error was 0.18 eV (20% of the mean size) in rev-vdW-DF2, 0.33 (37%) in r²SCAN+rVV10, 0.18 (21%) in optB88-vdW and 0.27 (30%) in RPBE. These are too few for a pass.", "A lower arrangement may exist. A fragment that is no step's reactant has seldom had such a start.", "Of 161 random states and tops on covered faces, a search twice as long from another seed found one lower by over 0.1 eV for 29 (18%), by 1.12 eV at most, and only a higher one for 25. It found one for 1 of the 2 that had none.", "In 14 random cases with no spin in the narrower cells, VASP's r²SCAN+rVV10 gave the saddles' heights over their two ends within 0.008 eV of this program's on average (1.0% of their mean size), and 0.04 eV at worst."], "outcome": "On the lowest proposed path DFT couldn't converge this step's saddle, so the barrier is only an estimate, which may be too high or too low. The top is no stationary point: DFT relaxed it with its reacting coordinates held where PET-MAD's path was highest, and with springs on any other bond within the adsorbate that was about to part. ", "top_above_the_reactants_eV": {"clean": {"rev-vdW-DF2": 0.9, "r²SCAN+rVV10": 0.96, "optB88-vdW": 1.04, "RPBE": 1.26}}, "top_above_the_products_eV": {"clean": {"rev-vdW-DF2": 0.31, "r²SCAN+rVV10": 0.38, "optB88-vdW": 0.34, "RPBE": 0.63}}, "reaction_energy_eV": {"covered": {"rev-vdW-DF2": 0.89, "r²SCAN+rVV10": 0.99, "optB88-vdW": 0.96, "RPBE": 0.95, "range": "0.10 eV, 11% of their mean size (0.10 eV without RPBE)", "signs": "agree"}, "clean": {"rev-vdW-DF2": 0.59, "r²SCAN+rVV10": 0.59, "optB88-vdW": 0.7, "RPBE": 0.62}}, "in_rev-vdW-DF2": {"apart": {"SiH4*": "it lies clear of the slab", "Cl*": "Cl to 1 Si and 1 Ti", "HCl*": "it lies clear of the slab", "SiH3*": "Si to 1 Si"}, "at_the_top": {"bonds_to_the_slab_Å": {"Si1–Si(s)": [2.38], "Si1–Ti(s)": [2.99], "H3–Ti(s)": [1.92], "Cl6–Ti(s)": [2.48]}, "own_bonds_Å": {"Si1–H2": 1.48, "Si1–H3": 1.58, "Si1–H5": 1.49, "H4–Cl6": 1.55}, "bader_charge_e": -0.22, "bader_charges_e": {"Si1": 1.91, "H2": -0.61, "H3": -0.62, "H4": 0.1, "H5": -0.57, "Cl6": -0.42}, "work_function_eV": {"the_layer_alone": 5.46, "with_it": 5.49}, "wavenumbers_cm-1": "782i 133 144 168 209 263 282 378 436 537 673 719 830 916 1173 1654 2162 2214", "to_the_nearest_spectators_Å": ["H2–Cl(l) 2.85", "H2–Cl(l) 3.08", "Cl6–Cl(l) 3.09"], "structure_Å": "Si1 0.00 0.00 1.07; H2 -0.78 1.19 1.49; H3 1.25 0.36 0.18; H4 -0.83 -1.77 0.84; H5 0.70 -0.66 2.21; Cl6 -1.26 -3.25 0.69; Ti(s) 0.93 0.75 -1.67; Si(s) -1.04 -0.72 -0.94; Ti(s) -2.00 -3.04 -1.66; Cl(l) -1.06 3.97 0.88; Cl(l) -3.65 2.27 1.75; Cl(l) -3.70 -4.90 1.61"}}, "doubts": ["Some of these results are doubtful; see the notes after them."], "notes_on_the_results": {"doubts": ["SiH4*, with the layer, moves an atom of the slab by about 1.82 Å, so it doesn't simply lie on the face as that was cut.", "In rev-vdW-DF2 4 of 6 starts of SiH4* on the clean face didn't stay as they were. The lowest of those became SiH3* + H*, 0.14 eV below the given state, which may be short-lived.", "Cl*, with the layer, moves an atom of the slab by about 2.07 Å, so it doesn't simply lie on the face as that was cut.", "HCl*, with the layer, moves an atom of the slab by about 2.01 Å, so it doesn't simply lie on the face as that was cut.", "In rev-vdW-DF2 2 of 4 starts of HCl* didn't stay as they were. The lowest of those moved an atom of the surface by 2.2 Å, 0.10 eV below the given state, which may be short-lived.", "SiH3*, with the layer, moves an atom of the slab by about 2.11 Å, so it doesn't simply lie on the face as that was cut.", "The top, with the layer, moves an atom of the slab by about 1.75 Å, so it doesn't simply lie on the face as that was cut."]}, "run_times": ["a search for a fragment's layers with the learned potential PET-MAD (96 atoms): 2,036 s on 16 vCPUs (AMD EPYC).", "anneals by molecular dynamics, and relaxations with a learned potential, and not DFT (86 atoms): 77 s on one shared H100.", "relaxations with a learned potential, and not DFT (86 atoms): 2 s on one shared H100.", "rev-vdW-DF2 relaxation of a slab in our DFT code, 5 runs (86 atoms): 74 to 243 s each on 16 vCPUs (AMD EPYC, Intel Xeon).", "rev-vdW-DF2 single point on a slab in our DFT code, with a search for lower electronic states, 3 runs (86 to 92 atoms): 45 to 240 s each on 16 vCPUs (AMD EPYC, Intel Xeon).", "a search for a fragment's poses with the learned potential PET-MAD (77 atoms): 201 s on 16 vCPUs (AMD EPYC).", "a search for a step's saddles with the learned potential PET-MAD, 2 runs (78 to 92 atoms): 1,692 to 4,722 s each on 16 vCPUs (AMD EPYC, Intel Xeon).", "a search for a fragment's poses among spectators with the learned potential PET-MAD (91 atoms): 972 s on 16 vCPUs (Intel Xeon).", "rev-vdW-DF2 search for a saddle and its ends in our DFT code, with the learned potential PET-MAD choosing the steps (92 atoms): 1,993 s on 16 vCPUs (Intel Xeon).", "r²SCAN+rVV10 single point on a slab in our DFT code, with a search for lower electronic states, 2 runs (86 to 92 atoms): 180 to 268 s each on 16 vCPUs (AMD EPYC, Intel Xeon).", "optB88-vdW single point on a slab in our DFT code, with a search for lower electronic states, 2 runs (86 to 92 atoms): 46 to 127 s each on 16 vCPUs (AMD EPYC, Intel Xeon).", "RPBE single point on a slab in our DFT code, with a search for lower electronic states, 2 runs (86 to 92 atoms): 31 to 94 s each on 16 vCPUs (AMD EPYC, Intel Xeon).", "rev-vdW-DF2 force constants of an adsorbate by finite differences in our DFT code (92 atoms): 760 s on 16 vCPUs (Intel Xeon)."]}